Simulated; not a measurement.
{"formula": "K2Zn3Cl8", "space_group": "C2/m", "property": "relaxed structure and formation energy", "method": {"name": "r²SCAN+rVV10", "program": "dft"}, "notes": ["The hull is built from a list of measured and predicted phases of these elements, in the same method. Most of those were relaxed by a learned potential and then loosely by DFT, which in a few left the potential's cell as it was.", "A label such as Zn1 counts that element's sites, in the structure's order.", "The formation energy is relative to bcc K, hcp Zn and Cl₂ molecules.", "Our list of phases has no other structure of this formula, so none was compared.", "The gap of a halide in r²SCAN+rVV10 is typically 25 to 35% too narrow, by our tests."], "values": {"formation_energy_eV_per_atom": -1.67, "energy_above_hull_meV_per_atom": 46, "cohesive_energy_eV_per_atom": 3.01, "band_gap_eV": 4.79, "gap_is_direct": false, "least_direct_gap_eV": 4.84, "density_g_per_cm3": 2.65, "volume_Å3_per_atom": 26.86, "magnetic_order": "none", "dimensions_of_bonding": 3, "is_polar": false, "nearest_neighbours_Å": {"Zn–Cl": 2.22, "K–Cl": 3.08}, "neighbours": {"K": "7 Cl (6 at 3.08 to 3.22 and 1 at 3.61 Å) [1 more Cl at 4.05 Å]", "Zn1": "6 Cl (2 at 2.22 and 4 at 2.65 Å, the nearest two 180° apart) [ZnCl₆ octahedron, uneven bonds]", "Zn2": "4 Cl (2 at 2.22 and 2 at 2.36 Å) [ZnCl₄, with angles of 92, 103, 108 and 136°]", "Cl1": "1 Zn at 2.22 Å and 1 K at 3.08 Å", "Cl2": "2 Zn at 2.36 Å (88° apart) and 2 K at 3.22 and 3.61 Å", "Cl3": "2 Zn at 2.22 and 2.65 Å (111° apart) and 2 K at 3.13 and 3.14 Å"}, "shortest_distances_of_other_pairs_Å": {"Zn–Zn": 3.27}, "lowest_mixture_of_other_formulas": [{"formula": "K2ZnCl4", "space_group": "Pna2_1", "share_of_atoms": 0.538, "formation_energy_eV_per_atom": -1.967}, {"formula": "ZnCl2", "space_group": "P4_2/nmc", "share_of_atoms": 0.462, "formation_energy_eV_per_atom": -1.424, "structure_is_from": "the Materials Project"}], "energy_above_that_mixture_meV_per_atom": 46}, "structure": {"cell": {"a": 14.797, "b": 8.75, "c": 5.922, "beta": 114.38}, "sites": [["K", "4i", 0.2706, 0, 0.6367], ["Zn", "2a", 0, 0, 0], ["Zn", "4h", 0, 0.313, 0.5], ["Cl", "4i", 0.1257, 0, 0.8884], ["Cl", "4i", 0.3961, 0, 0.2285], ["Cl", "8j", 0.0944, 0.2172, 0.3243]], "relaxed_in": "r²SCAN+rVV10", "before_relaxation": {"source": "a calculated one from the Alexandria database", "space_group": "C2/m", "cell": {"a": 14.934, "b": 9.283, "c": 6.225, "beta": 114.27}, "sites": [["K", "4i", 0.2698, 0, 0.6476], ["Zn", "2a", 0, 0, 0], ["Zn", "4h", 0, 0.3224, 0.5], ["Cl", "4i", 0.1325, 0, 0.9336], ["Cl", "4i", 0.4007, 0, 0.2319], ["Cl", "8j", 0.0957, 0.2184, 0.346]]}}, "notes_on_the_results": {"notes": ["DFT reaches this structure both by itself and after a learned potential has taken the relaxation's first steps. No distortion of lower symmetry was looked for, except any that an order of spins or orbitals brings, so the crystal may be unstable against one.", "Through its 6 Cl, Zn1 shares corners with 4 Zn (Zn–Cl–Zn 111°). Through its 4 Cl, Zn2 shares an edge with 1 Zn, and corners with 2 Zn (Zn–Cl–Zn 111°). That count leaves out K.", "No moments survive from a start with parallel spins.", "The band gap is indirect, from the zone-boundary point k = (1, 0, −0.5) to Γ. The least direct gap lies at Γ. Here k is in the reciprocal axes of the conventional cell."], "on_the_method": {"known_error": "On compounds with a large volume per atom in our tests, it missed measured formation enthalpies by 0.06 eV per atom and volumes by 1.7% on average. Its competing phases and elements may have used any of our builds. Put on one zero, their energies agreed within 0.13 meV per atom in nine of ten, but about one magnetic run in fifty ended in another state."}}, "run_times": {"relaxation_and_ground_state": ["The learned potential PET-MAD, first guess at the structure, which DFT may not use (13 atoms): 13 s on 4 vCPUs (AMD EPYC).", "r²SCAN+rVV10 single point, 2 runs (13 atoms, 24 k-points, spin-polarised): 20 to 21 s each on 4 vCPUs (Intel Xeon).", "r²SCAN+rVV10 single point (13 atoms, 135 k-points): 11 s on 16 vCPUs (Intel Xeon).", "r²SCAN+rVV10 relaxation, 2 runs (13 atoms, 24 k-points): 8 s (5 steps) and 9 s (6 steps) on 16 vCPUs (Intel Xeon).", "r²SCAN+rVV10 single point with band energies, 2 runs (13 atoms, 24 k-points): 7 s (bands at 35 k-points) and 8 s (bands at 79 k-points) on 16 vCPUs (Intel Xeon).", "Together these used 15 vCPU-minutes."]}}